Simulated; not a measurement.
{"formula": "CsNaFe2Br8", "space_group": "P-1", "property": "band gap", "method": {"name": "HSE06, without phonons or spin–orbit coupling", "program": "dft", "known_error": "In our tests on 44 magnetic insulators of 3d metals, HSE06 missed the measured gap, mostly an edge of absorption, by 0.7 eV on average, and was usually too wide."}, "notes": ["Whether the gap is direct is judged in the zone of the magnetic cell, which is twice as large as the crystal's primitive cell and folds its bands.", "Excitations within a partly filled d shell can absorb light far below this gap.", "The remaining notes are on the crystal's structure and ground state.", "r²SCAN+U+rVV10 can choose the wrong magnetic order, or give one to a crystal that really has none."], "structure": {"cell": {"a": 6.621, "b": 6.765, "c": 10.234, "alpha": 80.78, "beta": 78.7, "gamma": 70.58}, "sites": [["Cs", "1a", 0, 0, 0], ["Na", "1b", 0, 0, 0.5], ["Fe", "2i", 0.4249, 0.3989, 0.2879], ["Br", "2i", 0.1956, 0.6937, 0.717], ["Br", "2i", 0.2717, 0.2594, 0.492], ["Br", "2i", 0.2922, 0.771, 0.2781], ["Br", "2i", 0.3701, 0.2856, 0.0958]], "relaxed_in": "r²SCAN+U+rVV10 (U = 2.5 eV on Fe)", "starting_structure": "a calculated one from the Alexandria database"}, "values": {"band_gap_eV": 2.98, "gap_type": "indirect", "least_direct_gap_eV": 3.04, "sizes_of_the_largest_moments_within_atomic_spheres_μB": {"Fe": 3.93, "Br": 0.14}}, "ground_state": {"method": "r²SCAN+U+rVV10", "program": "dft", "energy_above_hull_meV_per_atom": 36, "band_gap_eV": 2.2, "magnetic_order": "antiferromagnetic"}, "notes_on_the_results": {"notes": ["The remaining notes are on the crystal's structure and ground state.", "The crystal's relaxation began in space group C2/m with 12 atoms in the primitive cell, and didn't keep that symmetry."]}, "run_times": {"this_property": ["HSE06 single point with band energies (24 atoms, 12 k-points, bands at 6 k-points, spin-polarised): 68 s on 32 vCPUs (AMD EPYC)."]}}